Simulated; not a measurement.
{"formula": "TlGaMo2O8", "space_group": "P-3m1", "property": "band gap", "method": {"name": "HSE06, without phonons or spin–orbit coupling, but for the values that name the coupling", "program": "dft"}, "notes": ["The change that spin–orbit coupling makes to the gap is from HSE06 made self-consistent with it."], "values": {"band_gap_eV": 5.26, "gap_type": "indirect", "valence_top_at": "A", "conduction_bottom_at": "L", "least_direct_gap_eV": 5.35, "least_direct_gap_at": "L", "band_gap_with_spin_orbit_eV": 5.25, "least_direct_gap_with_spin_orbit_eV": 5.3}, "structure": {"cell": {"a": 5.651, "c": 7.361}, "sites": [["Tl", "1a", 0, 0, 0], ["Ga", "1b", 0, 0, 0.5], ["Mo", "2d", "1/3", "2/3", 0.2677], ["O", "2d", "1/3", "2/3", 0.0338], ["O", "6i", 0.1606, 0.8394, 0.3426]], "relaxed_in": "r²SCAN", "starting_structure": "a calculated one from the Open Quantum Materials Database"}, "ground_state": {"method": "r²SCAN", "program": "dft", "energy_above_hull_meV_per_atom": 6, "band_gap_eV": 4.4, "band_gap_with_spin_orbit_eV": 4.39, "magnetic_order": "none"}, "notes_on_the_results": {"on_the_method": {"known_error": "In our tests on 35 oxides of early transition metals to which it gave over 4 eV, HSE06's gap was always wider than the measured one, mostly an edge of absorption, by 1.0 eV on average."}}, "run_times": {"this_property": ["HSE06 single point with band energies, 2 runs (12 atoms): 7 s (18 k-points, bands at 1 k-point) and 14 s (36 k-points, bands at 4 k-points) on 16 vCPUs (AMD EPYC).", "HSE06+SOC single point with band energies (12 atoms, 18 k-points, bands at 1 k-point): 25 s on 16 vCPUs (AMD EPYC).", "Together these used 12 vCPU-minutes."]}}